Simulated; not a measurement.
{"series": "HfO2 with 2 X on cation sites and 2 Ta on cation sites, in a cell of 32 formula units, as a (001) film at 0% strain", "what_changes": "the element X", "about": "These values are gathered from the members' own records, and the series may have further members that aren't given here. A pair of members is compared in the methods that have both. The methods disagree on it if two put it in opposite orders, each by more than any stated margin, and it's otherwise too close to tell if one is within that margin. Signs are counted likewise. A percentage is null where the mean size is within the margin. Agreement between methods doesn't show that they're right.", "quantities": [{"quantity": "the monoclinic (P2₁/c) phase's energy over that of the polar phase in the film's named orientation, in meV per formula unit", "methods_and_checks": ["DFT, from structures that the learned potential PET-MAD proposed. Each semilocal functional has its own relaxations, and any other method is a single point on those of r²SCAN+rVV10. A film is a bulk cell, strained from its own composition's stress-free polar phase. This phase takes its lowest orientation on that plane in r²SCAN+rVV10, while the polar one that it's set against isn't turned. The other methods mostly keep that orientation, which needn't be their lowest. The nearest checks against measurements follow, for r²SCAN+rVV10. The tetragonal phase's energy over the monoclinic's at 0 K, against the heats of that change in hot HfO2 and ZrO2: 28% too high on 2 values (mark 30%); the change is 98% off. This missed our marks. Whether the dopants with which one lab found a high remanent polarisation (Y, La, Sr, Ba, Nd, Sm and Er) favour polar over monoclinic HfO2, at 6.25%, more than those with a low one (Al, Ga, In, Mg, Co and Ni): 42 of 42 pairs go the right way. This met our marks. The order within either group wasn't tested. Which way HfO2's phases move with more Y, Sr, Ba, Mg or Ce, against experiment: 5 of 6 go the right way. This met our marks. The wrong one is Mg's."], "members": [{"member": "Y", "r²SCAN+rVV10": -31.7, "r²SCAN": -45.8, "PBEsol": -47.7, "LDA": -37.6, "HSE06": -51.0}, {"member": "La", "r²SCAN+rVV10": -18.6, "r²SCAN": -32.8, "PBEsol": -34.6, "LDA": -23.4, "HSE06": -38.4}, {"member": "Al", "r²SCAN+rVV10": -29.5, "r²SCAN": -39.6, "PBEsol": -45.6, "LDA": -38.9, "HSE06": -47.8}], "agreement": {"margin": 2.0, "all methods": {"on_each_member's_sign": {"agree": 3, "disagree": 0}, "on_each_pair's_order": {"agree": 2, "disagree": 0, "too_close_to_tell": 1}}, "r²SCAN against r²SCAN+rVV10": {"on_each_member's_sign": {"agree": 3, "disagree": 0}, "on_each_pair's_order": {"agree": 3, "disagree": 0}, "mean_difference": -12.8, "mean_absolute_difference_as_percent_of_the_mean_size": 48.1, "mean_absolute_difference_in_changes_between_members_as_percent_of_their_mean_size": 31.3}, "PBEsol against r²SCAN+rVV10": {"on_each_member's_sign": {"agree": 3, "disagree": 0}, "on_each_pair's_order": {"agree": 3, "disagree": 0}, "mean_difference": -16.0, "mean_absolute_difference_as_percent_of_the_mean_size": 60.3, "mean_absolute_difference_in_changes_between_members_as_percent_of_their_mean_size": 0.8}, "LDA against r²SCAN+rVV10": {"on_each_member's_sign": {"agree": 3, "disagree": 0}, "on_each_pair's_order": {"agree": 2, "disagree": 0, "too_close_to_tell": 1}, "mean_difference": -6.7, "mean_absolute_difference_as_percent_of_the_mean_size": 25.2, "mean_absolute_difference_in_changes_between_members_as_percent_of_their_mean_size": 35.1}, "HSE06 against r²SCAN+rVV10": {"on_each_member's_sign": {"agree": 3, "disagree": 0}, "on_each_pair's_order": {"agree": 3, "disagree": 0}, "mean_difference": -19.1, "mean_absolute_difference_as_percent_of_the_mean_size": 71.9, "mean_absolute_difference_in_changes_between_members_as_percent_of_their_mean_size": 11.5}}}, {"quantity": "the tetragonal (P4₂/nmc) phase's energy over that of the polar phase in the film's named orientation, in meV per formula unit", "methods_and_checks": ["DFT, from structures that the learned potential PET-MAD proposed. Each semilocal functional has its own relaxations, and any other method is a single point on those of r²SCAN+rVV10. A film is a bulk cell, strained from its own composition's stress-free polar phase. This phase takes its lowest orientation on that plane in r²SCAN+rVV10, while the polar one that it's set against isn't turned. The other methods mostly keep that orientation, which needn't be their lowest. The nearest checks against measurements follow, for r²SCAN+rVV10. The tetragonal phase's energy over the monoclinic's at 0 K, against the heats of that change in hot HfO2 and ZrO2: 28% too high on 2 values (mark 30%); the change is 98% off. This missed our marks. Whether the dopants with which one lab found a high remanent polarisation (Y, La, Sr, Ba, Nd, Sm and Er) favour polar over monoclinic HfO2, at 6.25%, more than those with a low one (Al, Ga, In, Mg, Co and Ni): 42 of 42 pairs go the right way. This met our marks. The order within either group wasn't tested. Which way HfO2's phases move with more Y, Sr, Ba, Mg or Ce, against experiment: 5 of 6 go the right way. This met our marks. The wrong one is Mg's."], "members": [{"member": "Y", "note": "Its own record lists a doubt. The cell that is listed as tetragonal is so only on average. It has distorted with the cell's own period, and only 64% of the Hf and Zr that could have eight bonds keep them. An undistorted tetragonal phase would lie higher.", "r²SCAN+rVV10": 60.6, "r²SCAN": 57.3, "PBEsol": 56.8, "LDA": 57.3, "HSE06": 54.5}, {"member": "La", "note": "Its own record lists a doubt. The cell that is listed as tetragonal is so only on average. It has distorted with the cell's own period, and only 43% of the Hf and Zr that could have eight bonds keep them. An undistorted tetragonal phase would lie higher.", "r²SCAN+rVV10": 43.3, "r²SCAN": 38.8, "PBEsol": 37.8, "LDA": 39.5, "HSE06": 36.5}, {"member": "Al", "note": "Its own record lists a doubt. The cell that is listed as tetragonal is so only on average. It has distorted with the cell's own period, and only 32% of the Hf and Zr that could have eight bonds keep them. An undistorted tetragonal phase would lie higher.", "r²SCAN+rVV10": 33.0, "r²SCAN": 25.0, "PBEsol": 29.6, "LDA": 35.9, "HSE06": 22.4}], "agreement": {"margin": 2.0, "all methods": {"on_each_member's_sign": {"agree": 3, "disagree": 0}, "on_each_pair's_order": {"agree": 3, "disagree": 0}}, "r²SCAN against r²SCAN+rVV10": {"on_each_member's_sign": {"agree": 3, "disagree": 0}, "on_each_pair's_order": {"agree": 3, "disagree": 0}, "mean_difference": -5.27, "mean_absolute_difference_as_percent_of_the_mean_size": 11.5, "mean_absolute_difference_in_changes_between_members_as_percent_of_their_mean_size": 17.0}, "PBEsol against r²SCAN+rVV10": {"on_each_member's_sign": {"agree": 3, "disagree": 0}, "on_each_pair's_order": {"agree": 3, "disagree": 0}, "mean_difference": -4.23, "mean_absolute_difference_as_percent_of_the_mean_size": 9.3, "mean_absolute_difference_in_changes_between_members_as_percent_of_their_mean_size": 7.6}, "LDA against r²SCAN+rVV10": {"on_each_member's_sign": {"agree": 3, "disagree": 0}, "on_each_pair's_order": {"agree": 3, "disagree": 0}, "mean_difference": -1.4, "mean_absolute_difference_as_percent_of_the_mean_size": 7.3, "mean_absolute_difference_in_changes_between_members_as_percent_of_their_mean_size": 24.3}, "HSE06 against r²SCAN+rVV10": {"on_each_member's_sign": {"agree": 3, "disagree": 0}, "on_each_pair's_order": {"agree": 3, "disagree": 0}, "mean_difference": -7.83, "mean_absolute_difference_as_percent_of_the_mean_size": 17.2, "mean_absolute_difference_in_changes_between_members_as_percent_of_their_mean_size": 16.3}}}, {"quantity": "the best-oriented polar phase's energy over that of the polar phase in the film's named orientation, in meV per formula unit", "methods_and_checks": ["DFT, from structures that the learned potential PET-MAD proposed. Each semilocal functional has its own relaxations, and any other method is a single point on those of r²SCAN+rVV10. A film is a bulk cell, strained from its own composition's stress-free polar phase. This phase takes its lowest orientation on that plane in r²SCAN+rVV10, while the polar one that it's set against isn't turned. The other methods mostly keep that orientation, which needn't be their lowest. The nearest checks against measurements follow, for r²SCAN+rVV10. The tetragonal phase's energy over the monoclinic's at 0 K, against the heats of that change in hot HfO2 and ZrO2: 28% too high on 2 values (mark 30%); the change is 98% off. This missed our marks. Whether the dopants with which one lab found a high remanent polarisation (Y, La, Sr, Ba, Nd, Sm and Er) favour polar over monoclinic HfO2, at 6.25%, more than those with a low one (Al, Ga, In, Mg, Co and Ni): 42 of 42 pairs go the right way. This met our marks. The order within either group wasn't tested. Which way HfO2's phases move with more Y, Sr, Ba, Mg or Ce, against experiment: 5 of 6 go the right way. This met our marks. The wrong one is Mg's."], "members": [{"member": "Y", "r²SCAN+rVV10": 0.0, "r²SCAN": 0.0, "PBEsol": 0.0, "LDA": 0.0, "HSE06": 0.0}, {"member": "La", "r²SCAN+rVV10": 0.0, "r²SCAN": 0.0, "PBEsol": 0.0, "LDA": 0.0, "HSE06": 0.0}, {"member": "Al", "r²SCAN+rVV10": 0.0, "r²SCAN": 0.0, "PBEsol": 0.0, "LDA": 0.0, "HSE06": -0.1}], "agreement": {"margin": 2.0, "all methods": {"on_each_member's_sign": {"agree": 0, "disagree": 0, "too_close_to_tell": 3}, "on_each_pair's_order": {"agree": 0, "disagree": 0, "too_close_to_tell": 3}}, "r²SCAN against r²SCAN+rVV10": {"on_each_member's_sign": {"agree": 0, "disagree": 0, "too_close_to_tell": 3}, "on_each_pair's_order": {"agree": 0, "disagree": 0, "too_close_to_tell": 3}, "mean_difference": 0.0, "mean_absolute_difference_as_percent_of_the_mean_size": null, "mean_absolute_difference_in_changes_between_members_as_percent_of_their_mean_size": null}, "PBEsol against r²SCAN+rVV10": {"on_each_member's_sign": {"agree": 0, "disagree": 0, "too_close_to_tell": 3}, "on_each_pair's_order": {"agree": 0, "disagree": 0, "too_close_to_tell": 3}, "mean_difference": 0.0, "mean_absolute_difference_as_percent_of_the_mean_size": null, "mean_absolute_difference_in_changes_between_members_as_percent_of_their_mean_size": null}, "LDA against r²SCAN+rVV10": {"on_each_member's_sign": {"agree": 0, "disagree": 0, "too_close_to_tell": 3}, "on_each_pair's_order": {"agree": 0, "disagree": 0, "too_close_to_tell": 3}, "mean_difference": 0.0, "mean_absolute_difference_as_percent_of_the_mean_size": null, "mean_absolute_difference_in_changes_between_members_as_percent_of_their_mean_size": null}, "HSE06 against r²SCAN+rVV10": {"on_each_member's_sign": {"agree": 0, "disagree": 0, "too_close_to_tell": 3}, "on_each_pair's_order": {"agree": 0, "disagree": 0, "too_close_to_tell": 3}, "mean_difference": -0.0333, "mean_absolute_difference_as_percent_of_the_mean_size": null, "mean_absolute_difference_in_changes_between_members_as_percent_of_their_mean_size": null}}}, {"quantity": "the polar phase's gap, in eV", "methods_and_checks": ["DFT, from structures that the learned potential PET-MAD proposed. Each semilocal functional has its own relaxations, and any other method is a single point on those of r²SCAN+rVV10. A film is a bulk cell, strained from its own composition's stress-free polar phase. The gap counts a defect's level. The nearest checks against measurements follow. The HSE06 gap, against a film of Hf0.5Zr0.5O2: 6% too high on 1 value (mark 10%). This met our marks."], "members": [{"member": "Y", "r²SCAN+rVV10": 4.23, "r²SCAN": 4.24, "PBEsol": 3.73, "LDA": 3.73, "HSE06": 5.39}, {"member": "La", "r²SCAN+rVV10": 4.16, "r²SCAN": 4.18, "PBEsol": 3.67, "LDA": 3.66, "HSE06": 5.31}, {"member": "Al", "r²SCAN+rVV10": 4.27, "r²SCAN": 4.27, "PBEsol": 3.77, "LDA": 3.76, "HSE06": 5.43}], "agreement": {"margin": 0.03, "all methods": {"on_each_member's_sign": {"agree": 3, "disagree": 0}, "on_each_pair's_order": {"agree": 2, "disagree": 0, "too_close_to_tell": 1}}, "r²SCAN against r²SCAN+rVV10": {"on_each_member's_sign": {"agree": 3, "disagree": 0}, "on_each_pair's_order": {"agree": 2, "disagree": 0, "too_close_to_tell": 1}, "mean_difference": 0.01, "mean_absolute_difference_as_percent_of_the_mean_size": 0.2, "mean_absolute_difference_in_changes_between_members_as_percent_of_their_mean_size": 18.2}, "PBEsol against r²SCAN+rVV10": {"on_each_member's_sign": {"agree": 3, "disagree": 0}, "on_each_pair's_order": {"agree": 3, "disagree": 0}, "mean_difference": -0.497, "mean_absolute_difference_as_percent_of_the_mean_size": 11.8, "mean_absolute_difference_in_changes_between_members_as_percent_of_their_mean_size": 9.1}, "LDA against r²SCAN+rVV10": {"on_each_member's_sign": {"agree": 3, "disagree": 0}, "on_each_pair's_order": {"agree": 2, "disagree": 0, "too_close_to_tell": 1}, "mean_difference": -0.503, "mean_absolute_difference_as_percent_of_the_mean_size": 11.9, "mean_absolute_difference_in_changes_between_members_as_percent_of_their_mean_size": 9.1}, "HSE06 against r²SCAN+rVV10": {"on_each_member's_sign": {"agree": 3, "disagree": 0}, "on_each_pair's_order": {"agree": 3, "disagree": 0}, "mean_difference": 1.16, "mean_absolute_difference_as_percent_of_the_mean_size": 27.4, "mean_absolute_difference_in_changes_between_members_as_percent_of_their_mean_size": 9.1}}}, {"quantity": "the barrier to uniform reversal by the tetragonal structure, in meV per formula unit", "methods_and_checks": ["DFT, from structures that the learned potential PET-MAD proposed. Each semilocal functional has its own relaxations, and any other method is a single point on those of r²SCAN+rVV10. A film is a bulk cell, strained from its own composition's stress-free polar phase. A barrier is its top over the starting state, so it leaves out the larger climb from any lower structure on the way. Barriers have no measured values. The nearest checks against measurements follow, for r²SCAN+rVV10. The steepest slope of a uniform reversal's energy against its polarisation, on the route where it's least, against the coercive fields along c of (111) HfO2 films with Ce, Y or Zr: 7.7 times as large on 5 values (mark 50%). This missed our marks. Films switch by nuclei and moving walls."], "members": [{"member": "Y", "r²SCAN+rVV10": 72.2, "r²SCAN": 70.5, "PBEsol": 67.7, "LDA": 67.3, "HSE06": 67.8}, {"member": "La", "r²SCAN+rVV10": 56.7, "r²SCAN": 55.2, "PBEsol": 52.1, "LDA": 52.6, "HSE06": 51.8}, {"member": "Al", "note": "Its own record lists a doubt. In r²SCAN the band by the tetragonal structure settled on another way than in r²SCAN+rVV10, so its top (53.1 meV per formula unit) isn't counted as this route's barrier. In PBEsol the band by the tetragonal structure settled on another way than in r²SCAN+rVV10, so its top (43.9 meV per formula unit) isn't counted as this route's barrier.", "r²SCAN+rVV10": 56.0, "LDA": 60.2, "HSE06": 48.9}], "agreement": {"margin": 2.0, "all methods": {"on_each_member's_sign": {"agree": 3, "disagree": 0}, "on_each_pair's_order": {"agree": 2, "disagree": 1}}, "LDA against r²SCAN+rVV10": {"on_each_member's_sign": {"agree": 3, "disagree": 0}, "on_each_pair's_order": {"agree": 2, "disagree": 0, "too_close_to_tell": 1}, "mean_difference": -1.6, "mean_absolute_difference_as_percent_of_the_mean_size": 7.1, "mean_absolute_difference_in_changes_between_members_as_percent_of_their_mean_size": 56.2}, "HSE06 against r²SCAN+rVV10": {"on_each_member's_sign": {"agree": 3, "disagree": 0}, "on_each_pair's_order": {"agree": 2, "disagree": 0, "too_close_to_tell": 1}, "mean_difference": -5.47, "mean_absolute_difference_as_percent_of_the_mean_size": 8.9, "mean_absolute_difference_in_changes_between_members_as_percent_of_their_mean_size": 16.7}, "r²SCAN against r²SCAN+rVV10": {"on_each_member's_sign": {"agree": 2, "disagree": 0}, "on_each_pair's_order": {"agree": 1, "disagree": 0}, "mean_difference": -1.6, "mean_absolute_difference_as_percent_of_the_mean_size": 2.5, "mean_absolute_difference_in_changes_between_members_as_percent_of_their_mean_size": 1.3}, "PBEsol against r²SCAN+rVV10": {"on_each_member's_sign": {"agree": 2, "disagree": 0}, "on_each_pair's_order": {"agree": 1, "disagree": 0}, "mean_difference": -4.55, "mean_absolute_difference_as_percent_of_the_mean_size": 7.1, "mean_absolute_difference_in_changes_between_members_as_percent_of_their_mean_size": 0.6}}}, {"quantity": "the barrier to uniform reversal across the cation planes, in meV per formula unit", "methods_and_checks": ["DFT, from structures that the learned potential PET-MAD proposed. Each semilocal functional has its own relaxations, and any other method is a single point on those of r²SCAN+rVV10. A film is a bulk cell, strained from its own composition's stress-free polar phase. A barrier is its top over the starting state, so it leaves out the larger climb from any lower structure on the way. Barriers have no measured values. The nearest checks against measurements follow, for r²SCAN+rVV10. The steepest slope of a uniform reversal's energy against its polarisation, on the route where it's least, against the coercive fields along c of (111) HfO2 films with Ce, Y or Zr: 7.7 times as large on 5 values (mark 50%). This missed our marks. Films switch by nuclei and moving walls."], "members": [{"member": "Y", "r²SCAN+rVV10": 162.6, "r²SCAN": 176.1, "PBEsol": 164.6, "LDA": 161.2, "HSE06": 192.6}, {"member": "La", "r²SCAN+rVV10": 154.3, "r²SCAN": 167.5, "PBEsol": 155.6, "LDA": 152.4, "HSE06": 182.7}, {"member": "Al", "r²SCAN+rVV10": 164.3, "r²SCAN": 181.0, "PBEsol": 163.7, "LDA": 157.6, "HSE06": 193.6}], "agreement": {"margin": 2.0, "all methods": {"on_each_member's_sign": {"agree": 3, "disagree": 0}, "on_each_pair's_order": {"agree": 2, "disagree": 1}}, "r²SCAN against r²SCAN+rVV10": {"on_each_member's_sign": {"agree": 3, "disagree": 0}, "on_each_pair's_order": {"agree": 2, "disagree": 0, "too_close_to_tell": 1}, "mean_difference": 14.5, "mean_absolute_difference_as_percent_of_the_mean_size": 9.0, "mean_absolute_difference_in_changes_between_members_as_percent_of_their_mean_size": 35.0}, "PBEsol against r²SCAN+rVV10": {"on_each_member's_sign": {"agree": 3, "disagree": 0}, "on_each_pair's_order": {"agree": 2, "disagree": 0, "too_close_to_tell": 1}, "mean_difference": 0.9, "mean_absolute_difference_as_percent_of_the_mean_size": 0.8, "mean_absolute_difference_in_changes_between_members_as_percent_of_their_mean_size": 26.0}, "LDA against r²SCAN+rVV10": {"on_each_member's_sign": {"agree": 3, "disagree": 0}, "on_each_pair's_order": {"agree": 2, "disagree": 0, "too_close_to_tell": 1}, "mean_difference": -3.33, "mean_absolute_difference_as_percent_of_the_mean_size": 2.1, "mean_absolute_difference_in_changes_between_members_as_percent_of_their_mean_size": 53.0}, "HSE06 against r²SCAN+rVV10": {"on_each_member's_sign": {"agree": 3, "disagree": 0}, "on_each_pair's_order": {"agree": 2, "disagree": 0, "too_close_to_tell": 1}, "mean_difference": 29.2, "mean_absolute_difference_as_percent_of_the_mean_size": 18.2, "mean_absolute_difference_in_changes_between_members_as_percent_of_their_mean_size": 16.0}}}, {"quantity": "the barrier on the lowest free path found, in meV per formula unit", "methods_and_checks": ["DFT, from structures that the learned potential PET-MAD proposed. Each semilocal functional has its own relaxations, and any other method is a single point on those of r²SCAN+rVV10. A film is a bulk cell, strained from its own composition's stress-free polar phase. A barrier is its top over the starting state, so it leaves out the larger climb from any lower structure on the way. On a free path the rows of atoms needn't reverse in step, so its barrier depends on the cell's size. The main method is r²SCAN+rVV10. The other methods have only the saddle that is highest in the main one. Barriers have no measured values. The nearest checks against measurements follow, for r²SCAN+rVV10. The steepest slope of a uniform reversal's energy against its polarisation, on the route where it's least, against the coercive fields along c of (111) HfO2 films with Ce, Y or Zr: 7.7 times as large on 5 values (mark 50%). This missed our marks. Films switch by nuclei and moving walls."], "members": [{"member": "Y", "r²SCAN+rVV10": 37.7, "r²SCAN": 39.0, "PBEsol": 35.8, "LDA": 36.9, "HSE06": 40.9}, {"member": "La", "r²SCAN+rVV10": 39.6, "r²SCAN": 41.4, "PBEsol": 38.1, "LDA": 39.0, "HSE06": 43.7}, {"member": "Al", "note": "Its own record lists a doubt. In r²SCAN no saddle was found near the free path's top, so it has no value there.", "r²SCAN+rVV10": 45.2, "PBEsol": 43.9, "LDA": 47.4, "HSE06": 38.5}], "agreement": {"margin": 2.0, "all methods": {"on_each_member's_sign": {"agree": 3, "disagree": 0}, "on_each_pair's_order": {"agree": 0, "disagree": 2, "too_close_to_tell": 1}}, "PBEsol against r²SCAN+rVV10": {"on_each_member's_sign": {"agree": 3, "disagree": 0}, "on_each_pair's_order": {"agree": 2, "disagree": 0, "too_close_to_tell": 1}, "mean_difference": -1.57, "mean_absolute_difference_as_percent_of_the_mean_size": 3.8, "mean_absolute_difference_in_changes_between_members_as_percent_of_their_mean_size": 8.0}, "LDA against r²SCAN+rVV10": {"on_each_member's_sign": {"agree": 3, "disagree": 0}, "on_each_pair's_order": {"agree": 2, "disagree": 0, "too_close_to_tell": 1}, "mean_difference": 0.267, "mean_absolute_difference_as_percent_of_the_mean_size": 2.9, "mean_absolute_difference_in_changes_between_members_as_percent_of_their_mean_size": 40.0}, "HSE06 against r²SCAN+rVV10": {"on_each_member's_sign": {"agree": 3, "disagree": 0}, "on_each_pair's_order": {"agree": 0, "disagree": 2, "too_close_to_tell": 1}, "mean_difference": 0.2, "mean_absolute_difference_as_percent_of_the_mean_size": 11.4, "mean_absolute_difference_in_changes_between_members_as_percent_of_their_mean_size": 144.0}, "r²SCAN against r²SCAN+rVV10": {"on_each_member's_sign": {"agree": 2, "disagree": 0}, "on_each_pair's_order": {"agree": 0, "disagree": 0, "too_close_to_tell": 1}, "mean_difference": 1.55, "mean_absolute_difference_as_percent_of_the_mean_size": 4.0, "mean_absolute_difference_in_changes_between_members_as_percent_of_their_mean_size": null}}}, {"quantity": "the polarisation that reverses by the tetragonal structure, in μC/cm²", "methods_and_checks": ["DFT, from structures that the learned potential PET-MAD proposed. Each semilocal functional has its own relaxations, and any other method is a single point on those of r²SCAN+rVV10. A film is a bulk cell, strained from its own composition's stress-free polar phase. The nearest checks against measurements follow, for r²SCAN+rVV10. The polarisation by the tetragonal route, against spontaneous ones inferred from Y-doped HfO2 films: 12% off on 3 values (mark 20%). This met our marks. That polarisation, against √3 times the remanent one of (111) HfO2 films with Ce, Y or Zr: 2.1 times as large on 5 values (mark 20%); the changes are 46% off; 2 of 2 go the right way. This missed our marks. A remanent value counts only the part of a film that is polar and switches."], "members": [{"member": "Y", "r²SCAN+rVV10": 53.4, "r²SCAN": 51.2, "PBEsol": 53.7, "LDA": 56.1}, {"member": "La", "r²SCAN+rVV10": 51.7, "r²SCAN": 49.4, "PBEsol": 51.8, "LDA": 54.2}, {"member": "Al", "r²SCAN+rVV10": 49.1, "r²SCAN": 46.0, "PBEsol": 49.6, "LDA": 52.8}], "agreement": {"margin": 0.3, "all methods": {"on_each_member's_sign": {"agree": 3, "disagree": 0}, "on_each_pair's_order": {"agree": 3, "disagree": 0}}, "r²SCAN against r²SCAN+rVV10": {"on_each_member's_sign": {"agree": 3, "disagree": 0}, "on_each_pair's_order": {"agree": 3, "disagree": 0}, "mean_difference": -2.53, "mean_absolute_difference_as_percent_of_the_mean_size": 4.9, "mean_absolute_difference_in_changes_between_members_as_percent_of_their_mean_size": 20.9}, "PBEsol against r²SCAN+rVV10": {"on_each_member's_sign": {"agree": 3, "disagree": 0}, "on_each_pair's_order": {"agree": 3, "disagree": 0}, "mean_difference": 0.3, "mean_absolute_difference_as_percent_of_the_mean_size": 0.6, "mean_absolute_difference_in_changes_between_members_as_percent_of_their_mean_size": 9.3}, "LDA against r²SCAN+rVV10": {"on_each_member's_sign": {"agree": 3, "disagree": 0}, "on_each_pair's_order": {"agree": 3, "disagree": 0}, "mean_difference": 2.97, "mean_absolute_difference_as_percent_of_the_mean_size": 5.8, "mean_absolute_difference_in_changes_between_members_as_percent_of_their_mean_size": 27.9}}}, {"quantity": "the polarisation that reverses across the cation planes, in μC/cm²", "methods_and_checks": ["DFT, from structures that the learned potential PET-MAD proposed. Each semilocal functional has its own relaxations, and any other method is a single point on those of r²SCAN+rVV10. A film is a bulk cell, strained from its own composition's stress-free polar phase. The nearest checks against measurements follow, for r²SCAN+rVV10. The polarisation by the tetragonal route, against spontaneous ones inferred from Y-doped HfO2 films: 12% off on 3 values (mark 20%). This met our marks. That polarisation, against √3 times the remanent one of (111) HfO2 films with Ce, Y or Zr: 2.1 times as large on 5 values (mark 20%); the changes are 46% off; 2 of 2 go the right way. This missed our marks. A remanent value counts only the part of a film that is polar and switches."], "members": [{"member": "Y", "r²SCAN+rVV10": 68.1, "r²SCAN": 69.6, "PBEsol": 67.9, "LDA": 67.5}, {"member": "La", "r²SCAN+rVV10": 68.7, "r²SCAN": 70.3, "PBEsol": 68.7, "LDA": 68.4}, {"member": "Al", "r²SCAN+rVV10": 74.0, "r²SCAN": 76.0, "PBEsol": 73.4, "LDA": 72.5}], "agreement": {"margin": 0.3, "all methods": {"on_each_member's_sign": {"agree": 3, "disagree": 0}, "on_each_pair's_order": {"agree": 3, "disagree": 0}}, "r²SCAN against r²SCAN+rVV10": {"on_each_member's_sign": {"agree": 3, "disagree": 0}, "on_each_pair's_order": {"agree": 3, "disagree": 0}, "mean_difference": 1.7, "mean_absolute_difference_as_percent_of_the_mean_size": 2.4, "mean_absolute_difference_in_changes_between_members_as_percent_of_their_mean_size": 8.5}, "PBEsol against r²SCAN+rVV10": {"on_each_member's_sign": {"agree": 3, "disagree": 0}, "on_each_pair's_order": {"agree": 3, "disagree": 0}, "mean_difference": -0.267, "mean_absolute_difference_as_percent_of_the_mean_size": 0.4, "mean_absolute_difference_in_changes_between_members_as_percent_of_their_mean_size": 10.2}, "LDA against r²SCAN+rVV10": {"on_each_member's_sign": {"agree": 3, "disagree": 0}, "on_each_pair's_order": {"agree": 3, "disagree": 0}, "mean_difference": -0.8, "mean_absolute_difference_as_percent_of_the_mean_size": 1.1, "mean_absolute_difference_in_changes_between_members_as_percent_of_their_mean_size": 20.3}}}]}